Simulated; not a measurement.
{"what": "Decomposition of CF2O in the gas", "formula": "COF2", "about": "The first step by which one uncharged molecule falls into two, in the gas, which competes with atomic layer deposition. Routes of several steps, chains of radicals, reactions between molecules and those on surfaces weren't searched, and any of them can be far faster. The molecule is a precursor, a co-reactant or a possible by-product of a cycle that deposits a conductor, and may never have been made. Formulas show which atoms are joined, and no multiple bonds.", "method": {"program": "Our DFT code, in Gaussian basis sets, with all electrons and scalar relativity (X2C), but for the values that are marked as in plane waves.", "search": "The learned potential OrbMol-v2 searched each species' shapes, conformers and spins. It also ranked the breaking of every bond outside a ring, and the usual eliminations, in which an atom or group moves through a ring of up to six to another that then leaves. It sought the saddles of up to six with low products. DFT followed the loss of each ligand from a metal, and what the potential found likeliest of the rest. Retro-ene steps, those that break two bonds of a ring, and most within one alkyl group weren't searched.", "structures": "The lowest few forms of each low spin, and the saddles, were relaxed in PBE0-D3(BJ), which also gave the harmonic vibrations. That used x2c-TZVPPall on C and H, and the energies' basis on other atoms.", "energies": "Single points on those structures, each with a search for lower electronic states, in x2c-TZVPPall (quadruple zeta from K on) with added diffuse functions, and with no counterpoise correction. Open shells are unrestricted, and so is a singlet where that lowers it. Each species has the spin that is lowest in ωB97M-V, which is the main method, and a saddle has the molecule's. ωB97M(2) is a double hybrid, which can fail badly for a partly filled d shell.", "CCSD(T)": "On restricted Hartree–Fock orbitals, in x2c-TZVPPall, plus MP2's change on going to x2c-QZVPPall with added diffuse functions. Hf to Hg instead have cc-pwCVTZ-PP and cc-pwCVQZ-PP, with core potentials. The valence is correlated, with any shells just under it. It isn't extrapolated to a complete basis.", "ωB97M-V in PySCF": "A repeat in a second code, PySCF, on the same structures, in def2-TZVPPD, which has core potentials beyond Kr and otherwise no relativity.", "plane_waves": "Four functionals that are used on metals' surfaces are shown for comparison, and enter no rate. They are PAW single points on the same structures and spins, with 10 Å or more between periodic images, and cutoffs centred on 510 or 570 eV. RPBE has no dispersion, and optB88-vdW is close kin to rev-vdW-DF2, so their agreement shows little.", "thermal_terms": "An ideal gas of rigid rotors with unscaled harmonic vibrations, in one conformer. The entropy of modes under about 100 cm⁻¹ is damped by Grimme's formula. All the methods share these terms, and the spin–orbit shift.", "charges_and_bond_orders": "Intrinsic charges come from our DFT code's own form of intrinsic atomic orbitals, and bond orders are Wiberg–Mayer indices in similar orbitals.", "rates": "A channel with a saddle has transition-state theory's rate, with no tunnelling. One without is a rough ceiling, as no path was calculated: the equilibrium constant, times the rate at which its products would rejoin at every collision of hard spheres 5 Å across. That ceiling and kT/h cap every channel. A barrier to rejoining, a change of spin or the need to line up can make the real rate lower by powers of ten. Each is then slowed to 100 Pa of N2 by Lindemann and Hinshelwood's formula, with strong collisions and harmonic states. They're forward rates alone, and an error of 10 kJ/mol changes one 8-fold at 300 °C. The shared entropies' error can be tenfold too, and isn't in the spread."}, "check_against_measurements": "On 36 measured main-group bond enthalpies (nearly all to H, halogens or alkyls, and none of them to Ga or In), ωB97M-V is off by a mean of 10 kJ/mol (3.1%), and passes the marks that were set beforehand. Against 5 measured rates of silanes' and aluminium alkyls' eliminations at high pressure, the rates were off by a mean factor of 18.1 in ωB97M-V, 19.8 in PBE0-D3(BJ) and 86.0 in r²SCAN-D4. As free-energy barriers, in ωB97M-V, 8 differences between them of over 0.2 eV (0.68 on average) were 29% off, and 100% had the right sign. So ωB97M-V missed our pass mark (tenfold, with differences under 50% off and 85% right in sign). No transition metal's rate was checked, nor the slowing at low pressure.", "searched": {"starts_of_the_molecule": 16, "channels_ranked_by_the_learned_potential": 3, "saddles_sought": 0, "saddles_that_it_found": 0}, "channels": [{"reaction": "CF2O → CFO + F", "how": "a covalent bond breaks", "products_less_the_molecule": {"enthalpy_at_298_K_kJ_per_mol": {"ωB97M-V": 511.7, "PBE0-D3(BJ)": 503.3, "r²SCAN-D4": 501.5, "ωB97M(2)": 504.7, "CCSD(T)": 502.9, "ωB97M-V in PySCF": 512.2}, "agreement": "They agree on its sign, and span 11 kJ/mol, or 2% of ωB97M-V's.", "the_same_in_plane_waves": {"rev-vdW-DF2": 522.7, "r²SCAN+rVV10": 505.2, "optB88-vdW": 510.9, "RPBE": 483.0}, "spin–orbit_shift_within_those_kJ_per_mol (only degenerate radicals' and atoms' first-order lowering)": -1.7, "PBE0-D3(BJ)_entropy_at_298_K_and_1_bar_J_per_mol_K": 149}, "ceiling_on_the_forward_rate_at_300_°C": {"log10_per_s_in_100_Pa_of_N2": {"ωB97M-V": -33.6, "PBE0-D3(BJ)": -32.9, "r²SCAN-D4": -32.7, "ωB97M(2)": -33.0, "CCSD(T)": -32.8}, "in_ωB97M-V": {"at_high_pressure": {"log10_per_s": -28.8, "Arrhenius_energy_kJ_per_mol": 512, "log10_of_the_prefactor_per_s": 17.8}, "log10_of_the_share_of_10_Pa_of_this_reactant_that_this_step_alone_would_split_at_equilibrium": -17.4}}}], "these_channels_together": {"conditions": "10 Pa of the vapour in 100 Pa of N2. In ωB97M-V at 300 °C the fastest is CF2O → CFO + F, which has only a ceiling. It's for single molecules, with no oligomer counted.", "fastest_of_them_at_300_°C": "the same in every method", "log10_of_the_ceiling_on_the_forward_rate_per_s": {"100 °C": {"ωB97M-V": -58.2, "PBE0-D3(BJ)": -57.1, "r²SCAN-D4": -56.8, "ωB97M(2)": -57.2, "CCSD(T)": -57.0}, "200 °C": {"ωB97M-V": -43.3, "PBE0-D3(BJ)": -42.4, "r²SCAN-D4": -42.2, "ωB97M(2)": -42.5, "CCSD(T)": -42.3}, "300 °C": {"ωB97M-V": -33.6, "PBE0-D3(BJ)": -32.9, "r²SCAN-D4": -32.7, "ωB97M(2)": -33.0, "CCSD(T)": -32.8}, "400 °C": {"ωB97M-V": -26.8, "PBE0-D3(BJ)": -26.2, "r²SCAN-D4": -26.1, "ωB97M(2)": -26.3, "CCSD(T)": -26.2}}, "spread_across_methods_in_powers_of_ten": {"100 °C": 1.4, "200 °C": 1.1, "300 °C": 0.9, "400 °C": 0.8}, "°C_at_which_the_ceiling_on_the_forward_rate_reaches_0.01_per_s": {"ωB97M-V": "over 800", "PBE0-D3(BJ)": "over 800", "r²SCAN-D4": "over 800", "ωB97M(2)": "over 800", "CCSD(T)": "over 800"}, "°C_at_which_CF2O → CFO + F_alone_would_split_1%_of_10_Pa_of_its_reactant_at_equilibrium": {"ωB97M-V": "over 800", "PBE0-D3(BJ)": "over 800", "r²SCAN-D4": "over 800", "ωB97M(2)": "over 800", "CCSD(T)": "over 800"}}, "species": [{"species": "CF2O", "spin_in_ωB97M-V": "singlet", "in_PBE0-D3(BJ)": {"bond_lengths_Å": {"C–O": [1.17], "C–F": [1.31]}, "dipole_moment_D": 1.1, "highest_filled_level_eV": -10.4, "orbital_gap_eV": 9.94, "zero_point_energy_kJ_per_mol": 37.5, "entropy_at_298_K_J_per_mol_K": 259, "atoms_Å": "O 0.000 0.000 0.000; C 0.939 -0.528 -0.453; F 1.222 -1.804 -0.367; F 1.894 0.050 -1.137"}}, {"species": "F", "spin_in_ωB97M-V": "doublet"}, {"species": "CFO", "spin_in_ωB97M-V": "doublet", "in_PBE0-D3(BJ)": {"bond_lengths_Å": {"C–O": [1.16], "C–F": [1.32]}, "atoms_Å": "O 0.000 0.000 0.000; C 0.896 -0.626 -0.398; F 0.874 -1.595 -1.293"}}], "relaxed_again_in_plane_waves": {"method": "From the same search, relaxed in rev-vdW-DF2 with the spin held, and with vibrations by finite differences. Its entropy is harmonic, at 1 bar, with softer modes raised to 50 cm⁻¹.", "species": [{"species": "CF2O", "in_rev-vdW-DF2": {"spin": "singlet", "entropy_at_298_K_J_per_mol_K": 260, "wavenumbers_cm⁻¹_(imaginary_as_negative)": "558 591 740 924 1156 1900"}}]}, "run_times": ["search over shapes, conformers and spins, with the learned potential OrbMol-v2, 2 runs (3 to 4 atoms): 10 to 17 s each on 4 vCPUs (AMD EPYC).", "rev-vdW-DF2 relaxations and vibrations in plane waves, in our DFT code (4 atoms): 284 s on 8 vCPUs (AMD EPYC).", "single points in four functionals in plane waves, in our DFT code, 4 runs (1 to 4 atoms): 43 to 72 s each on 8 vCPUs (AMD EPYC).", "PBE0-D3(BJ) relaxations and vibrations, in our DFT code, 3 runs (1 to 4 atoms): 5 to 36 s each on 4 vCPUs (AMD EPYC).", "single points in four functionals, with PBE0's charges and bond orders, in our DFT code, 3 runs (1 to 4 atoms): 7 to 15 s each on 4 vCPUs (AMD EPYC).", "survey of the ways to fall apart, with the learned potential OrbMol-v2 (4 atoms): 21 s on 4 vCPUs (Intel Xeon).", "CCSD(T) in a triple-zeta basis, and MP2 in a quadruple-zeta one, in our DFT code, 3 runs (1 to 4 atoms): 4 to 8 s each on 4 vCPUs (AMD EPYC)."]}